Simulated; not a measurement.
{"formula": "CsAgPaS3", "space_group": "Cmcm", "property": "orbital make-up of the electronic states", "method": {"name": "r²SCAN+rVV10, with Löwdin's projections of the states", "program": "our DFT code", "known_error": "In our tests on 61 crystals, our DFT code and VASP agreed within 0.05 eV on a centre and 1 point on a share nine times in ten, but another choice of orbitals often changes a share by 10 to 60% of itself, and typically moves a centre by 0.1 eV, or by 0.3 for an early metal's d and 0.7 for a metal's p."}, "notes": ["Our DFT code projects the states on free atoms' orbitals, made orthogonal by Löwdin's method, and our own script averages over energy, so counts and shares are approximate.", "A shell's centre is the mean energy of the middle 80% of its filled states, over all its element's atoms, and its marks are the means around their 10% and 90% points. Its count includes its share of the bonds, so a formally empty shell has one too.", "Energies are from the valence-band top, and states are counted down to −12 eV, or −17 for Cs 5p, Pa 6d and S 3p. A shell may have gaps between its marks, so its centre is a mean and needn't be a level. Weight in a distant band can pull a mark far out, and the centre too.", "In reality the 5f states of Pa are much changed by spin–orbit coupling and by correlation, which are left out, so their figures are only a rough guide.", "The shares of the highest filled and the lowest empty state are means over any states that are degenerate with them. Those within 0.3 eV can differ, since a flatter band nearby can outweigh that state.", "The rest of the states lies in shells that aren't named, such as most elements' outer s, or in no orbital, as between the atoms. Most metals' empty p shells aren't projected on, so their neighbours' counts and shares take in part of that weight.", "The empty d shell of Cs isn't projected on, so the other atoms' shares take in part of that weight.", "The d shell of Pa is wide enough to take in part of the neighbours' states, so its weight in the filled states can be too high.", "These states are calculated without spin–orbit coupling, which would split Cs 5p.", "The remaining notes are on the crystal's structure and ground state.", "Few compounds of Pa have been made, so a missing competing phase is likelier than usual.", "A partly filled 5f shell has several states in r²SCAN, and a calculation can end in one that is up to 0.1 eV per atom above the lowest, with another gap and another ranking of the magnetic orders.", "r²SCAN puts the filled 5f levels of protactinium too high and the empty ones too low, so the real gap may be much wider than r²SCAN's.", "With spin–orbit coupling a gap in r²SCAN+rVV10 is usually too narrow, so it needn't be nearer the real one than the gap without.", "r²SCAN+rVV10 can choose the wrong magnetic order, or give one to a crystal that really has none."], "caution": "The crystal's structure or ground state is in some doubt; see the notes after the results.", "structure": {"cell": {"a": 4.154, "b": 15.062, "c": 10.615}, "sites": [["Cs", "4c", 0, 0.2591, 0.25], ["Ag", "4c", 0, 0.5447, 0.25], ["Pa", "4a", 0, 0, 0], ["S", "4c", 0, 0.9451, 0.25], ["S", "8f", 0, 0.3814, 0.5398]], "relaxed_in": "r²SCAN+rVV10", "starting_structure": "a calculated one from the Open Quantum Materials Database"}, "values": {"filled_shells": {"Cs 5p": {"electrons_per_atom": 6.0, "centre_eV": -9.35, "lower_mark_eV": -9.7, "upper_mark_eV": -9.0}, "Ag 4d": {"electrons_per_atom": 9.7, "centre_eV": -5.09, "lower_mark_eV": -5.9, "upper_mark_eV": -2.7}, "Pa 6d": {"electrons_per_atom": 2.4, "centre_eV": null, "lower_mark_eV": null, "upper_mark_eV": -2.9}, "Pa 5f": {"electrons_per_atom": 1.9, "centre_eV": -1.19, "lower_mark_eV": -3.6, "upper_mark_eV": 0.0}, "S 3p": {"electrons_per_atom": 4.7, "centre_eV": -3.62, "lower_mark_eV": -5.7, "upper_mark_eV": -2.2}}, "shares_within_0.3_eV_of_the_valence_band_top_percent": {"Pa 5f": 98, "S 3p": 1, "Ag 4d": 1}, "shares_within_0.3_eV_of_the_conduction_band_bottom_percent": {"Pa 5f": 80, "Pa 6d": 8, "S 3p": 4, "the rest": 6}, "shares_of_the_highest_filled_state_percent": {"Pa 5f": 98, "S 3p": 1, "Ag 4d": 1}, "shares_of_the_lowest_empty_state_percent": {"Pa 5f": 77, "Pa 6d": 14, "S 3p": 3, "Ag 4d": 1, "the rest": 5}}, "ground_state": {"method": "r²SCAN+rVV10", "program": "our DFT code", "energy_above_hull_meV_per_atom": 53, "magnetic_order": "antiferromagnetic"}, "notes_on_the_results": {"notes": ["Part of Pa 6d lies far down, among the s bands, which pull its lower mark down to −13.5 eV, and can pull its centre too, which comes out at −5.57 eV, so neither is given as a value.", "The highest energy at which Cs 5p holds most of the states is −9.02 eV, and the next band begins 2.80 eV above that.", "The remaining notes are on the crystal's structure and ground state.", "The ground state's moments on protactinium are the spins alone, without the orbital moments that spin–orbit coupling brings. The real moments on protactinium, and their order, may be quite different, or they may vanish."]}, "run_times": {"this_property": ["Our DFT code, r²SCAN+rVV10 single point with density of states (24 atoms, 48 k-points, 336-point k-mesh for the density of states, spin-polarised): 2.6 min on 16 vCPUs (AMD EPYC)."]}}